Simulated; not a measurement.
{"formula": "ZnTeF6", "space_group": "R-3", "property": "surface energy and band edges", "of": {"face": "(1 0 -1 1)", "termination": "half a plane of Zn, with F at 0.50 Å beneath it as cut"}, "method": {"name": "r²SCAN on a slab", "program": "dft"}, "notes": ["The cut leaves half of one plane on each side, and a face that ends in a whole plane can have very different values.", "The cut breaks 11.3 Zn–F (2.02 Å) bonds per nm², for the two new faces together.", "The slab is bare and stoichiometric. A learned potential (PET-OMat) chose its cut and starting positions, from which r²SCAN relaxed it, with its middle held.", "The values leave out spin–orbit coupling.", "The remaining notes are on the crystal's structure and ground state.", "The gap of a halide in r²SCAN is typically 25 to 35% too narrow, by our tests.", "With spin–orbit coupling a gap in r²SCAN is usually too narrow, so it needn't be nearer the real one than the gap without."], "caution": "Some of these results are doubtful; see the notes after them.", "values": {"surface_energy_J_per_m2": null, "ionisation_energy_eV": null, "electron_affinity_eV": null}, "structure": {"cell": {"a": 5.262, "c": 14.37}, "sites": [["Zn", "3a", 0, 0, 0], ["Te", "3b", 0, 0, 0.5], ["F", "18f", 0.0064, 0.3725, 0.749]], "relaxed_in": "r²SCAN", "starting_structure": "a calculated one, made by putting other elements into a structure from the Materials Project or the Crystallography Open Database and relaxing it with the learned potential PET-OMat", "slab": {"atoms": 80, "thickness_A": 21.7, "surface_cell": {"a": 5.26, "b": 10.05, "gamma": 90.0}}}, "ground_state": {"method": "r²SCAN", "program": "dft", "energy_above_hull_meV_per_atom": 103, "magnetic_order": "none"}, "notes_on_the_results": {"notes": ["More than 3.5 Å below the face, neighbouring atoms move 1.2 Å against each other as the slab relaxes, so it may no longer be a piece of this crystal. The relaxed slab lies lower in energy than the crystal. So its figures are unreliable, and none is given as a value."], "on_the_method": {"known_error": "None applies, since it gives no value."}}, "run_times": {"this_property": ["The learned potential PET-OMat, first guess at the structure, which DFT may not use (8 atoms): 9 s on 4 vCPUs (Intel Xeon).", "The learned potential PET-OMat, screening and relaxations of candidate slabs, 3 runs (at most 128 atoms): from 86 s (1 face) to 9.4 min (14 faces) on 16 vCPUs, summing to 13 min.", "r²SCAN relaxation in a fixed cell, 5 runs (cell with vacuum): from 23 s (32 atoms, 9 k-points, 9 steps) to 1.9 min (80 atoms, 8 k-points, 16 steps) on 16 vCPUs (AMD EPYC), summing to 4.1 min.", "r²SCAN single point, 5 runs (cell with vacuum): from 8 s (24 atoms, 16 k-points) to 29 s (80 atoms, 8 k-points) on 16 vCPUs (AMD EPYC), summing to 83 s.", "r²SCAN single point, 4 runs: from 5 s (8 atoms, 120 k-points) to 20 s (32 atoms, 6 k-points, cell with vacuum) on 4 vCPUs (AMD EPYC), summing to 40 s.", "r²SCAN single point with band energies, 2 runs (cell with vacuum): 30 s (48 atoms, 12 k-points, bands at 29 k-points) and 64 s (80 atoms, 8 k-points, bands at 22 k-points) on 16 vCPUs (AMD EPYC).", "r²SCAN single point with band energies (8 atoms, 4×4×4 k-mesh, bands at 1 k-point): 5 s on 4 vCPUs (AMD EPYC).", "HSE06 single point with band energies (8 atoms, 4×4×4 k-mesh, bands at 1 k-point): 10 s on 16 vCPUs (AMD EPYC).", "HSE06 single point (32 atoms, 6 k-points, cell with vacuum): 42 s on 16 vCPUs (AMD EPYC).", "Together these used 5.6 vCPU-hours.", "These runs were for 3 cuts of its faces together."]}}